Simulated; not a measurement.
{"formula": "Ba3Ag2Ga4", "space_group": "C2/m", "property": "relaxed structure and formation energy", "method": {"name": "r²SCAN", "program": "dft", "known_error": "On alloys and other crystals with few anions or none in our tests, it missed measured formation enthalpies by 0.05 eV per atom and volumes by 1.5% on average. Its competing phases and elements may have used any of our builds. Put on one zero, their energies agreed within 0.13 meV per atom in nine of ten, but about one magnetic run in fifty ended in another state."}, "notes": ["A learned potential took the relaxation's first steps, and DFT finished it. No distortion of lower symmetry was looked for, except any that an order of spins or orbitals brings, so the crystal may be unstable against one.", "The hull is built from a list of measured and predicted phases of these elements, in the same method. Most of those were relaxed by a learned potential and then loosely by DFT, which in a few left the potential's cell as it was.", "In our tests the cohesive energies of 22 transition metals missed by 0.4 eV per atom on average, and a compound carries its elements' errors in proportion.", "The states at the Fermi level are averaged over about 0.1 eV.", "A label such as Ba1 counts that element's sites, in the structure's order.", "The formation energy is relative to bcc Ba, fcc Ag and α-Ga.", "Our list of phases has no other structure of this formula, so none was compared."], "structure": {"cell": {"a": 12.536, "b": 4.483, "c": 9.471, "beta": 97.89}, "sites": [["Ba", "2a", 0, 0, 0], ["Ba", "4i", 0.3245, 0, 0.3304], ["Ag", "4i", 0.3929, 0, 0.7262], ["Ga", "4i", 0.0496, 0, 0.3962], ["Ga", "4i", 0.277, 0, 0.9512]], "relaxed_in": "r²SCAN", "before_relaxation": {"source": "a calculated one from the Alexandria database", "space_group": "C2/m", "cell": {"a": 12.642, "b": 4.538, "c": 9.508, "beta": 98.04}, "sites": [["Ba", "2a", 0, 0, 0], ["Ba", "4i", 0.3256, 0, 0.3304], ["Ag", "4i", 0.3924, 0, 0.7256], ["Ga", "4i", 0.0498, 0, 0.3949], ["Ga", "4i", 0.2765, 0, 0.9497]]}}, "values": {"formation_energy_eV_per_atom": -0.421, "energy_above_hull_meV_per_atom": 60, "cohesive_energy_eV_per_atom": 3.0, "band_gap_eV": 0.0, "states_at_fermi_level_per_eV_per_atom": 0.55, "unenhanced_sommerfeld_coefficient_mJ_per_K2_per_mol_of_atoms": 1.31, "density_g_per_cm3": 5.71, "volume_Å3_per_atom": 29.29, "magnetic_order": "none", "dimensions_of_bonding": 3, "is_polar": false, "nearest_neighbours_Å": {"Ga–Ga": 2.47, "Ag–Ga": 2.67, "Ba–Ag": 3.51}, "neighbours": {"Ba1": "4 Ag at 3.55 Å and 8 Ga (6 at 3.56 and 2 at 3.72 Å)", "Ba2": "4 Ag (2 at 3.51, 1 at 3.66 and 1 at 3.73 Å) and 8 Ga at 3.56 to 3.62 Å", "Ag": "3 Ga (2 at 2.67 and 1 at 2.74 Å) and 6 Ba at 3.51 to 3.73 Å", "Ga1": "1 Ga at 2.47 Å, 2 Ag at 2.67 Å and 6 Ba (3 at 3.59, 2 at 3.62 and 1 at 3.72 Å)", "Ga2": "2 Ga at 2.55 Å, 1 Ag at 2.74 Å and 6 Ba (4 at 3.56 and 2 at 3.58 Å)"}, "lowest_mixture_of_other_formulas": [{"formula": "BaGa2", "space_group": "P6/mmm", "share_of_atoms": 0.667, "formation_energy_eV_per_atom": -0.577, "structure_is_from": "the Materials Project"}, {"formula": "BaAg2", "space_group": "P6/mmm", "share_of_atoms": 0.333, "formation_energy_eV_per_atom": -0.291, "structure_is_from": "the Materials Project"}], "energy_above_that_mixture_meV_per_atom": 60}, "notes_on_the_results": {"notes": ["The BaAg₂ in the mixture lies 7 meV per atom below a measured form, which is in space group Imma (COD 2009180).", "No moments survive from a start with parallel spins."]}, "run_times": {"relaxation_and_ground_state": ["The learned potential PET-MAD, first guess at the structure, which DFT may not use (9 atoms): 10 s on 4 vCPUs (AMD EPYC).", "r²SCAN single point, 2 runs (9 atoms): 14 s (128 k-points, light settings) and 21 s (50 k-points, spin-polarised) on 4 vCPUs (AMD EPYC).", "r²SCAN single point, 2 runs (9 atoms): 9 s (128 k-points, spin-polarised, light settings) and 15 s (384 k-points) on 16 vCPUs (AMD EPYC).", "r²SCAN relaxation (9 atoms, 162 k-points, 5 steps): 13 s on 16 vCPUs (AMD EPYC).", "r²SCAN single point with band energies (9 atoms, 200 k-points, bands at 236 k-points): 20 s on 16 vCPUs (AMD EPYC).", "Together these used 18 vCPU-minutes."]}}